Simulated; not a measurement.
{"formula": "Sc2S3", "space_group": "P-1", "property": "point defect", "of": {"defect": "Mg on Sc's site", "site": ["Sc", "2i", 0.3349, 0.7474, 0.7531]}, "method": {"name": "HSE06 supercell at one k-point, with the atoms held where r²SCAN left them after a search in PBEsol, and corrected for its size", "program": "VASP 6.6.1, with our DFT code for the band gap and the permittivities, and pydefect 0.10.1 for the correction"}, "notes": ["Only the nearest neighbours are listed, so longer bonds may be left out.", "A shallow level's depth isn't the hybrid's own, since the model takes its mass and permittivity from the study in r²SCAN.", "The remaining notes are on the crystal's structure and ground state.", "The gap in r²SCAN is typically 20 to 30% too narrow, by our tests."], "caution": "Some of these results are doubtful; see the notes after them.", "values": {"host_band_gap_eV": 2.23, "stable_charges": [0, -1], "transition_levels": [{"charges": "0/-1", "above_valence_band_eV": 0.02, "below_conduction_band_eV": 2.21, "kind": "shallow acceptor"}]}, "structure": {"cell": {"a": 6.41, "b": 6.409, "c": 12.266, "alpha": 79.98, "beta": 85.02, "gamma": 60.04}, "sites": [["Sc", "1a", 0, 0, 0], ["Sc", "1g", 0, 0.5, 0.5], ["Sc", "2i", 0.3324, 0.3327, 0], ["Sc", "2i", 0.3329, 0.8409, 0.4778], ["Sc", "2i", 0.3349, 0.7474, 0.7531], ["S", "2i", 0.0086, 0.7069, 0.8806], ["S", "2i", 0.0258, 0.1134, 0.6186], ["S", "2i", 0.3214, 0.4858, 0.6185], ["S", "2i", 0.3335, 0.0309, 0.8806], ["S", "2i", 0.343, 0.6171, 0.1213], ["S", "2i", 0.3467, 0.218, 0.3815]], "relaxed_in": "r²SCAN", "starting_structure": "a guess, made by putting other elements into another crystal's structure, and relaxing or resizing it with learned potentials"}, "ground_state": {"method": "r²SCAN", "program": "our DFT code", "energy_above_hull_meV_per_atom": 12, "magnetic_order": "none"}, "notes_on_the_results": {"notes": ["Charges from +3 to −1 were calculated, in a supercell of 60 atoms whose images lie 11.1 Å apart. There, at one mean-value k-point, away from Γ, VASP relaxed 17 defect structures with PBEsol, and then, with r²SCAN, the best at each charge that the defect held. A relaxation stops, often at its first step in the second functional, once it is predicted to gain under 4 meV more in the first or 8 meV in the second, and that gain is counted. One that runs out of steps may have up to 50 meV left. The size correction (after Kumagai and Oba) uses a static permittivity of 19 to 20 by axis. Of three sites it is on the one that is lowest at a charge of −1, by 0.20 and 0.29 eV in PBEsol. Its other charges were started only there, and on another site its levels may differ. Of the five sites that Sc has, only three were calculated.", "VASP then ran HSE06 on four of the defect's structures and on the perfect cell, with the atoms held. Those are the states that were stable in r²SCAN or might become so, and the hybrid hasn't tested any other charge. The valence-band top is the perfect cell's highest level, moved by r²SCAN's step from its k-point to the true top, and the gap of 2.2 eV is HSE06's by our DFT code.", "As the Fermi level rises through the gap, the defect's charge goes from 0 to −1. (0/−1) is shallow: no deeper state of its hole was found, and a hydrogen-like model with a calculated band mass of 0.65 free-electron masses binds it by roughly 0.023 eV. No positive state was found to be stable in the gap (though the crossing (+1/−1) lies only 0.08 eV inside the valence band).", "Counting from the valence-band top, the study from r²SCAN's energies, in the same gap, has (0/−1) shallow, about 0.023 eV from the valence-band top by a hydrogen-like model.", "At a charge of −1, it has 6 S at 2.59 to 2.64 Å, where Sc had 6 S at 2.56 to 2.59 Å.", "In HSE06 some of the charge is in a band at a charge of 0, so that state is left out.", "At a charge of +2, HSE06 leaves a force of 0.7 eV/Å, net of any in the perfect cell, on an atom of a localised state that misses being stable by 0.25 eV, so that state might gain up to some tenths of an eV by relaxing.", "These further numbers aren't settled. A state at a charge of 0 isn't counted, since some of the charge is in a band. If it is counted, then by HSE06's own states, at +2, +1, 0 and −1, (0/−1) lies 0.06 eV above the valence-band top. The energy of so spread a hole depends on the cell. At its one k-point, the perfect crystal's highest filled level lies 0.19 eV below the valence-band top, and the hole gains up to 0.10 eV by exchange with itself.", "The remaining notes are on the crystal's structure and ground state.", "The crystal lies 12 meV per atom above another structure of this formula, one from the Materials Project in space group Fddd."], "on_the_method": {"known_error": "Only two deep acceptors' levels were checked, which were 0.06 and 0.13 eV deeper than measured."}}, "run_times": {"this_property": ["Our DFT code, r²SCAN single point (20 atoms, 24 k-points): 12 s on 4 vCPUs (AMD EPYC).", "Our DFT code, HSE06 single point with band energies (20 atoms, 30 k-points, bands at 5 k-points): 3.9 min on 32 vCPUs (AMD EPYC).", "Our DFT code, r²SCAN single point with band energies (20 atoms, 60 k-points, bands at 4 k-points): 14 s on 16 vCPUs (AMD EPYC).", "Our DFT code, r²SCAN DFPT Γ-point phonons, permittivity and Born charges with their ground state (20 atoms, 40 k-points, further k-points of its own for the field's response): 1.8 min on 16 vCPUs (AMD EPYC).", "pydefect, finite-size charge corrections, 28 runs: 2 to 4 s each on 4 vCPUs, summing to 67 s.", "Its runs, timed or not, include those on the perfect crystal, and the semilocal search for the defect's structures."]}}